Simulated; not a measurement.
{"material": "amorphous SiO₂/largely crystalline HfO₂ with an oxide layer of Eu, at 3.6×10¹⁴ cations/cm²", "family": "thinner and thicker dipole layers between amorphous silica and largely crystalline hafnia", "design": {"dopant": "Eu", "codopant": null, "share": 50, "cations": 4}, "added_cations_1e14_per_cm2": {"Eu": 3.63}, "method": "Learned potentials made this structure. NEP89 quenched the two films, and PET-MAD relaxed them, and then, with every mass set to 25 u, melted the middle of the stack at 5000 K, held it at 3200 K for 4.5 ps, cooled it to 1400 K in 9 ps and then to 100 K, and relaxed it. r²SCAN in VASP at 420 eV (PAW, Γ point, dipole correction) then relaxed it for up to 12 steps, towards 0.12 eV/Å. Atoms tagged 0 stayed where the potentials put them, and those tagged 2 moved as one body. A threshold shift is the vacuum step of a blank, which is the same stack with a layer of HfO₂, less this stack's. The learned potential is poor for open 4f shells, so it melted Y in place of Eu, and only the DFT relaxation tells the two apart. There Eu is trivalent, with its 4f electrons held in the core, so their levels are left out of the gap. Our DFT code has no PAW file of Eu, Gd or Yb with 4f in the core, so VASP calculated these cells. The undoped ones are our DFT code's. The blank's layer has as many cations as this one. What HSE06 adds to the blank is taken from a blank with eight. No cell was tested for whether bonds still join the silica to the hafnia.", "check_against_measurements": "At this dose the method failed its check. With La, Al and Y, mean shifts from the blank were 0.165 V off, where predicting no shift gives 0.166, though the three came out in the measured order. From the stack with no layer, which wasn't the check's zero, they were 0.05 V off. The measured values were interpolated or scaled from other doses, and the other elements and quantities are unchecked at this one. No measured shift was compared for Eu.", "limits": "There is no silicon channel, gate metal or fixed charge, and the layer was put at the interface by hand. The potentials have no explicit long-range electrostatics. PET-MAD's energies favour large dipoles more than r²SCAN's do, so it probably exaggerates differences between layers. The slab's free faces can set its gap. The melt's height is fixed by an assumed volume for each oxide, which the added thickness mostly repeats.", "note": "This is one small glass. Its step scatters from glass to glass by 0.6 to 1.2 V, depending on the layer, so only the mean of many is a prediction. A state's shares are of its weight inside VASP's PAW spheres, and another division would give other shares.", "zero_of_the_shifts": "The blank only adds HfO₂ to HfO₂, which should shift nothing, yet its vacuum step lies 0.21 ± 0.05 V from that of the stack with no layer, for an unknown cause. So the zero of these shifts is unsure by about that much, and those from the blank were mostly more negative than the measured ones.", "threshold_shift_of_all_cells_V": {"mean": -0.26, "standard_error": 0.078, "cells": 127, "mean_from_the_stack_with_no_layer": -0.049}, "r2SCAN": {"vacuum_step_hafnia_less_silica_eV": -1.231, "slab_gap_eV": 4.178, "highest_filled_state_shares": {"O": 0.82, "Si": 0.0, "Hf": 0.09, "Eu": 0.1}, "lowest_empty_state_shares": {"O": 0.15, "Si": 0.0, "Hf": 0.85, "Eu": 0.0}, "threshold_shift_V": -0.635, "largest_force_left_eV_per_angstrom": 0.068, "dopants": {"Eu": {"effective_coordination_number": 4.5, "oxygen_bond_angstrom": 2.291, "share_of_its_oxygens_on_Si": 0.44, "share_of_its_oxygens_on_Hf": 0.62}}, "Si_O_Si_bridges": 45, "oxygens_on_one_Si": 6, "O_O_bonds": 0}, "structure_from_the_learned_potentials": {"cell_angstrom": [10.5, 10.5, 27.0], "elements": "O Si O O Si Si O O O O O Si O Si O Si O O Si O O O O Si Si O Si O Si O Si O O O Si Si O O Si O O O Si O Si O Si Si Si O O O Si Si O O O Si O O O O O O O Si O O O O O O O O O Hf Hf O O O O O O O O Hf O O O O O O O Hf O O O O O O Hf Hf O O O O Hf O Hf Hf O O O Hf Hf O O O O Hf O O O Hf O Hf O O O Hf Hf Hf O Hf O Hf O Hf Hf Hf Hf O O Hf O O Eu O Eu O O Eu Eu O", "tags": "1000001100100110001011011011110010101011100100010011000011100010000010102122111222221221122212122111122111111221111212211121222222222211112211111111111111", "positions_angstrom": [[8.296, 9.561, 9.636], [5.124, 1.172, 6.227], [5.323, 3.706, 8.565], [8.865, 1.651, 5.93], [7.66, 2.62, 6.449], [10.136, 1.412, 6.9], [9.111, 3.563, 12.977], [3.9, 0.368, 10.239], [8.237, 4.099, 6.197], [4.528, 6.225, 8.571], [10.287, 7.346, 12.761], [8.641, 9.618, 8.057], [7.549, 8.554, 5.206], [2.91, 1.885, 12.756], [2.831, 3.38, 12.224], [0.167, 6.698, 8.591], [8.772, 8.165, 7.355], [3.753, 8.69, 9.032], [2.867, 9.967, 9.395], [9.89, 0.076, 7.779], [8.862, 3.216, 10.187], [4.462, 1.143, 12.541], [0.75, 8.021, 7.795], [9.421, 7.037, 11.452], [0.687, 0.187, 11.19], [2.434, 0.303, 8.091], [7.17, 8.893, 10.576], [7.976, 7.931, 11.617], [2.184, 4.291, 10.995], [3.328, 4.201, 9.878], [5.025, 7.752, 8.616], [9.002, 6.321, 5.387], [6.054, 1.784, 10.303], [10.246, 2.674, 7.929], [7.567, 3.542, 13.604], [6.013, 2.256, 8.762], [1.855, 1.002, 11.954], [3.163, 4.462, 7.168], [10.275, 2.661, 9.594], [0.89, 3.564, 10.316], [6.214, 9.944, 11.396], [3.552, 1.296, 5.847], [1.809, 5.321, 6.866], [2.697, 1.483, 14.298], [9.44, 5.14, 6.415], [1.423, 5.681, 8.419], [2.34, 0.419, 6.481], [8.49, 4.019, 11.517], [8.935, 7.883, 5.747], [7.305, 10.165, 7.333], [1.574, 9.606, 10.306], [6.937, 3.78, 12.07], [4.047, 4.688, 8.56], [1.264, 8.144, 6.246], [5.156, 1.198, 7.865], [0.493, 4.634, 6.145], [6.192, 7.931, 9.721], [5.188, 0.692, 11.113], [10.155, 10.115, 12.252], [9.471, 5.82, 7.893], [0.996, 1.225, 6.076], [10.416, 8.448, 5.342], [8.747, 5.581, 11.323], [2.024, 6.709, 5.999], [6.22, 2.295, 5.737], [6.49, 9.203, 6.284], [7.465, 2.416, 8.053], [5.609, 8.139, 7.14], [10.178, 7.246, 10.027], [2.268, 9.375, 5.959], [10.464, 1.158, 10.12], [5.518, 10.246, 5.55], [4.763, 5.119, 21.744], [3.391, 5.149, 17.842], [7.248, 10.368, 19.977], [8.723, 3.368, 21.364], [9.723, 6.856, 17.647], [8.62, 4.826, 17.53], [8.604, 1.834, 17.462], [1.998, 3.365, 19.978], [4.766, 8.617, 21.741], [7.245, 3.369, 19.981], [9.97, 3.377, 19.776], [4.766, 1.618, 21.741], [0.452, 7.009, 16.101], [6.133, 5.119, 20.271], [4.723, 10.37, 19.784], [6.039, 3.373, 16.379], [7.316, 2.206, 14.428], [1.998, 6.865, 19.98], [2.323, 1.613, 21.791], [10.018, 1.62, 21.73], [0.419, 10.294, 16.025], [0.884, 5.116, 20.263], [1.802, 8.839, 14.316], [7.577, 8.62, 21.792], [2.322, 5.113, 21.793], [0.649, 1.552, 18.088], [3.022, 6.959, 16.117], [8.274, 10.345, 16.044], [1.997, 1.703, 16.294], [0.888, 8.614, 20.261], [4.719, 6.87, 19.786], [5.871, 5.263, 18.138], [0.583, 8.644, 18.134], [0.61, 3.289, 16.104], [6.969, 1.464, 16.272], [5.749, 6.902, 15.952], [7.18, 8.623, 16.389], [0.888, 1.614, 20.26], [7.578, 1.617, 21.791], [4.394, 7.919, 13.338], [5.631, 10.321, 15.933], [9.698, 10.422, 17.608], [4.472, 3.397, 17.678], [2.323, 8.616, 21.792], [3.311, 8.614, 17.993], [7.247, 6.868, 19.982], [2.0, 10.366, 19.975], [1.919, 5.112, 16.242], [1.926, 5.212, 14.351], [8.616, 8.675, 17.877], [10.016, 5.121, 21.737], [9.952, 3.34, 17.703], [10.018, 8.617, 21.732], [8.724, 6.866, 21.365], [4.718, 3.374, 19.786], [9.971, 6.869, 19.776], [7.576, 5.118, 21.794], [3.468, 3.364, 21.37], [8.724, 10.367, 21.362], [6.135, 1.618, 20.27], [9.974, 10.369, 19.776], [3.47, 10.364, 21.368], [5.862, 8.636, 18.052], [6.99, 5.237, 16.446], [5.891, 1.453, 18.09], [4.412, 6.911, 17.639], [3.47, 6.864, 21.37], [6.136, 8.619, 20.269], [4.449, 10.337, 17.707], [7.145, 4.931, 14.382], [0.608, 5.155, 18.084], [1.812, 8.582, 16.48], [8.234, 6.869, 16.27], [3.135, 3.39, 16.138], [2.14, 6.893, 13.221], [3.362, 1.624, 17.848], [9.898, 9.153, 14.083], [1.921, 5.779, 11.424], [7.578, 8.51, 14.338], [6.334, 7.044, 13.584], [3.842, 9.859, 14.196], [3.028, 10.29, 16.188]]}, "structure_after_r2SCAN": {"cell_angstrom": [10.5, 10.5, 27.0], "elements": "O Si O O Si Si O O O O O Si O Si O Si O O Si O O O O Si Si O Si O Si O Si O O O Si Si O O Si O O O Si O Si O Si Si Si O O O Si Si O O O Si O O O O O O O Si O O O O O O O O O Hf Hf O O O O O O O O Hf O O O O O O O Hf O O O O O O Hf Hf O O O O Hf O Hf Hf O O O Hf Hf O O O O Hf O O O Hf O Hf O O O Hf Hf Hf O Hf O Hf O Hf Hf Hf Hf O O Hf O O Eu O Eu O O Eu Eu O", "tags": "1000001100100110001011011011110010101011100100010011000011100010000010102122111222221221122212122111122111111221111212211121222222222211112211111111111111", "positions_angstrom": [[8.3, 9.561, 9.635], [5.124, 1.172, 6.227], [5.323, 3.706, 8.565], [8.865, 1.651, 5.93], [7.66, 2.62, 6.449], [10.136, 1.412, 6.9], [9.23, 3.471, 12.98], [3.919, 0.378, 10.236], [8.237, 4.099, 6.197], [4.528, 6.225, 8.571], [10.347, 7.377, 12.783], [8.641, 9.618, 8.057], [7.549, 8.554, 5.206], [2.931, 1.884, 12.799], [2.842, 3.364, 12.22], [0.167, 6.698, 8.591], [8.772, 8.165, 7.355], [3.753, 8.69, 9.032], [2.879, 9.976, 9.399], [9.89, 0.076, 7.779], [8.888, 3.276, 10.192], [4.492, 1.157, 12.538], [0.75, 8.021, 7.795], [9.46, 7.048, 11.494], [0.703, 0.204, 11.216], [2.434, 0.303, 8.091], [7.181, 8.891, 10.585], [8.003, 7.935, 11.621], [2.196, 4.282, 11.001], [3.343, 4.209, 9.886], [5.025, 7.752, 8.616], [9.002, 6.321, 5.387], [6.075, 1.791, 10.302], [10.246, 2.674, 7.929], [7.711, 3.463, 13.676], [6.013, 2.256, 8.762], [1.868, 0.991, 12.017], [3.163, 4.462, 7.168], [10.285, 2.675, 9.596], [0.916, 3.571, 10.294], [6.228, 9.95, 11.404], [3.552, 1.296, 5.847], [1.809, 5.321, 6.866], [2.785, 1.507, 14.353], [9.44, 5.14, 6.415], [1.423, 5.681, 8.419], [2.34, 0.419, 6.481], [8.548, 4.006, 11.573], [8.935, 7.883, 5.747], [7.305, 10.165, 7.333], [1.593, 9.63, 10.324], [7.016, 3.745, 12.174], [4.047, 4.688, 8.56], [1.264, 8.144, 6.246], [5.156, 1.198, 7.865], [0.493, 4.634, 6.145], [6.191, 7.941, 9.726], [5.207, 0.702, 11.113], [10.171, 10.111, 12.263], [9.471, 5.82, 7.893], [0.996, 1.225, 6.076], [10.416, 8.448, 5.342], [8.767, 5.59, 11.481], [2.024, 6.709, 5.999], [6.22, 2.295, 5.737], [6.49, 9.203, 6.284], [7.465, 2.416, 8.053], [5.609, 8.139, 7.14], [10.168, 7.212, 10.037], [2.268, 9.375, 5.959], [10.48, 1.181, 10.147], [5.518, 10.246, 5.55], [4.974, 5.108, 21.792], [3.62, 5.112, 17.902], [7.458, 10.356, 20.025], [8.933, 3.357, 21.412], [9.933, 6.854, 17.686], [8.846, 4.808, 17.562], [8.833, 1.83, 17.488], [2.208, 3.354, 20.026], [4.976, 8.606, 21.789], [7.455, 3.358, 20.029], [10.18, 3.365, 19.824], [4.976, 1.607, 21.789], [0.597, 7.092, 16.115], [6.343, 5.108, 20.319], [4.933, 10.359, 19.832], [6.271, 3.342, 16.472], [7.457, 2.115, 14.481], [2.208, 6.854, 20.028], [2.534, 1.602, 21.839], [10.228, 1.609, 21.778], [0.639, 10.319, 16.121], [1.095, 5.104, 20.311], [1.996, 8.864, 14.383], [7.788, 8.608, 21.84], [2.533, 5.101, 21.841], [0.858, 1.55, 18.16], [3.186, 6.932, 16.221], [8.477, 10.311, 16.126], [2.193, 1.67, 16.38], [1.098, 8.603, 20.309], [4.93, 6.859, 19.834], [6.087, 5.246, 18.207], [0.801, 8.637, 18.195], [0.84, 3.266, 16.19], [7.177, 1.436, 16.353], [5.935, 6.854, 16.03], [7.367, 8.598, 16.47], [1.098, 1.603, 20.308], [7.789, 1.606, 21.839], [4.542, 7.844, 13.362], [5.842, 10.308, 16.022], [9.906, 10.412, 17.679], [4.695, 3.361, 17.743], [2.534, 8.605, 21.84], [3.523, 8.607, 18.043], [7.457, 6.856, 20.03], [2.211, 10.354, 20.023], [2.16, 5.04, 16.325], [2.143, 5.152, 14.439], [8.834, 8.658, 17.926], [10.227, 5.109, 21.785], [10.164, 3.33, 17.768], [10.228, 8.605, 21.78], [8.934, 6.855, 21.413], [4.928, 3.362, 19.834], [10.181, 6.858, 19.824], [7.786, 5.106, 21.842], [3.679, 3.353, 21.418], [8.934, 10.355, 21.41], [6.345, 1.606, 20.318], [10.184, 10.357, 19.824], [3.68, 10.353, 21.416], [6.067, 8.612, 18.118], [7.198, 5.215, 16.527], [6.107, 1.432, 18.155], [4.61, 6.889, 17.705], [3.68, 6.853, 21.418], [6.346, 8.607, 20.317], [4.649, 10.319, 17.773], [7.376, 4.848, 14.493], [0.828, 5.158, 18.119], [2.015, 8.58, 16.541], [8.41, 6.855, 16.35], [3.365, 3.347, 16.21], [2.28, 6.869, 13.277], [3.576, 1.599, 17.917], [10.013, 9.181, 14.185], [1.921, 5.765, 11.441], [7.681, 8.502, 14.418], [6.509, 6.948, 13.598], [4.066, 9.854, 14.219], [3.234, 10.288, 16.253]]}, "run_times": ["melt and quench of 2 cells with the learned potential PET-MAD, 64 runs (154 atoms): 1,886 to 5,614 s each on 4 vCPUs (AMD EPYC, Intel Xeon).", "r²SCAN relaxation in VASP, 127 runs (154 atoms): 874 to 3,984 s each on 16 vCPUs (AMD EPYC, Intel Xeon).", "HSE06 single point in VASP, 4 runs (154 atoms): 1,485 to 1,872 s each on 16 vCPUs (AMD EPYC, Intel Xeon)."]}